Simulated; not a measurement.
{"series": "Metals through monolayer 1H-WSe₂ with a vacancy of one W and all its six Se neighbours", "what_changes": "the metal", "about": "These values are gathered from the members' own records, and the series may have further members that aren't given here. A pair of members is compared in the methods that have both. The methods disagree on it if two put it in opposite orders, each by more than any stated margin, and it's otherwise too close to tell if one is within that margin. Signs are counted likewise. A percentage is null where the mean size is within the margin. Agreement between methods doesn't show that they're right.", "quantities": [{"quantity": "the barrier for one neutral atom to pass through, from where it lands on the upper face (0 where it falls into the opening; a low one can hide a deep trap, as it leaves out the energy to get away), in eV", "methods_and_checks": ["Plane-wave PAW DFT in our DFT code, on a neutral, free-standing sheet. r²SCAN+rVV10 (in TaS₂ and NbS₂, rev-vdW-DF2) relaxed the minima and paths, which the learned potential PET-MAD-S 1.6 proposed, and the other functionals are single points at its structures. The barriers are unchecked, as we found no measured one for a metal's passage through a known opening. Against related measurements, mostly on supported sheets or bulk crystals, r²SCAN+rVV10 missed two of our marks. Taking a top under the free atom's energy plus 0.3 eV as passable, it gave 4 of 5 reported outcomes (3 of them inferred with DFT's help), but not the only one that was blocked, Au at bilayer silica. For K on graphene it gave a binding 46% (0.46 eV) stronger, and a height just over 7% lower, than those on graphite, against marks of 25% and 7%. It met our marks on 6 bond lengths in graphene's holes (1.2% off on average; 4 are EXAFS fits of N-doped carbon powders) and on adatoms' sites and magnetism (5 of 6 right, but not Co's site). The search can miss a lower path or minimum. A second one, with other random starts and twice the effort, moved 5 of 58 random cases' barriers by over 0.1 eV: one down by 0.4 eV (53%), and four up by 8 to 14%. Another learned potential led DFT to a barrier over 0.1 eV lower in 2 of 27 (by 4 to 5%), and to such a deeper minimum in 1 of 28 (by 7% of its binding). Cells about twice as large moved 10 barriers by 0.05 eV on average (1.5% of their mean, but 45% of the smallest), and their binding energies by up to 7%, though the cases that depend most on the k-mesh weren't among them. In 4 cases VASP, on the same structures, differed by up to 0.02 eV in the barrier (at most 8%) and up to 0.13 eV in the binding energy (29% of that one)."], "members": [{"member": "Li", "note": "In r²SCAN+rVV10 the opening holds the atom 2.1 eV more tightly than the perfect sheet does, so getting away costs more than passing. ", "r²SCAN+rVV10": 0.12, "HSE06+rVV10": 0.09, "rev-vdW-DF2": 0.13, "RPBE": 0.1}, {"member": "Na", "note": "In r²SCAN+rVV10 the opening holds the atom 2.4 eV more tightly than the perfect sheet does, so getting away costs more than passing. ", "r²SCAN+rVV10": 0.28, "HSE06+rVV10": 0.21, "rev-vdW-DF2": 0.25, "RPBE": 0.27}, {"member": "Mg", "note": "From above the atom relaxes as far as it does from below, so no barrier was found on the way in. What holds it back is the depth of its minimum. In r²SCAN+rVV10 the opening holds the atom 3.8 eV more tightly than the perfect sheet does, so getting away costs more than passing. ", "r²SCAN+rVV10": 0.0}, {"member": "Al", "note": "From above the atom relaxes as far as it does from below, so no barrier was found on the way in. What holds it back is the depth of its minimum. In r²SCAN+rVV10 the opening holds the atom 5.4 eV more tightly than the perfect sheet does, so getting away costs more than passing. ", "r²SCAN+rVV10": 0.0}, {"member": "K", "note": "In r²SCAN+rVV10 the opening holds the atom 2.3 eV more tightly than the perfect sheet does, so getting away costs more than passing. ", "r²SCAN+rVV10": 0.86, "HSE06+rVV10": 0.75, "rev-vdW-DF2": 0.75, "RPBE": 0.93}, {"member": "Ca", "note": "In r²SCAN+rVV10 the opening holds the atom 4.6 eV more tightly than the perfect sheet does, so getting away costs more than passing. ", "r²SCAN+rVV10": 0.12, "HSE06+rVV10": 0.08, "rev-vdW-DF2": 0.01, "RPBE": 0.06}, {"member": "Sc", "note": "A negative barrier means that those single points put the top's structure under the landing's, so that they show no barrier at that structure. In r²SCAN+rVV10 the opening holds the atom 5.5 eV more tightly than the perfect sheet does, so getting away costs more than passing. ", "r²SCAN+rVV10": 0.02, "HSE06+rVV10": 0.0, "rev-vdW-DF2": -0.02, "RPBE": -0.03}, {"member": "Cr", "note": "From above the atom relaxes as far as it does from below, so no barrier was found on the way in. What holds it back is the depth of its minimum. In r²SCAN+rVV10 the opening holds the atom 4.0 eV more tightly than the perfect sheet does, so getting away costs more than passing. ", "r²SCAN+rVV10": 0.0}, {"member": "Mn", "note": "From above the atom relaxes as far as it does from below, so no barrier was found on the way in. What holds it back is the depth of its minimum. In r²SCAN+rVV10 the opening holds the atom 4.7 eV more tightly than the perfect sheet does, so getting away costs more than passing. ", "r²SCAN+rVV10": 0.0}, {"member": "Fe", "note": "From above the atom relaxes as far as it does from below, so no barrier was found on the way in. What holds it back is the depth of its minimum. In r²SCAN+rVV10 the opening holds the atom 4.1 eV more tightly than the perfect sheet does, so getting away costs more than passing. ", "r²SCAN+rVV10": 0.0}, {"member": "Co", "note": "From above the atom relaxes as far as it does from below, so no barrier was found on the way in. What holds it back is the depth of its minimum. In r²SCAN+rVV10 the opening holds the atom 3.5 eV more tightly than the perfect sheet does, so getting away costs more than passing. ", "r²SCAN+rVV10": 0.0}, {"member": "Ni", "note": "From above the atom relaxes as far as it does from below, so no barrier was found on the way in. What holds it back is the depth of its minimum. Another drop stopped further out, at a height of 0.6 Å and 0.3 eV higher in r²SCAN+rVV10, and the hop in from there wasn't climbed. In r²SCAN+rVV10 the opening holds the atom 2.5 eV more tightly than the perfect sheet does, so getting away costs more than passing. ", "r²SCAN+rVV10": 0.0}, {"member": "Cu", "note": "From above the atom relaxes as far as it does from below, so no barrier was found on the way in. What holds it back is the depth of its minimum. Another drop stopped further out, at a height of 0.5 Å and 0.3 eV higher in r²SCAN+rVV10, and the hop in from there wasn't climbed. In r²SCAN+rVV10 the opening holds the atom 3.3 eV more tightly than the perfect sheet does, so getting away costs more than passing. ", "r²SCAN+rVV10": 0.0}, {"member": "Zn", "note": "From above the atom relaxes as far as it does from below, so no barrier was found on the way in. What holds it back is the depth of its minimum. In r²SCAN+rVV10 the opening holds the atom 3.3 eV more tightly than the perfect sheet does, so getting away costs more than passing. ", "r²SCAN+rVV10": 0.0}, {"member": "Ga", "note": "From above the atom relaxes as far as it does from below, so no barrier was found on the way in. What holds it back is the depth of its minimum. In r²SCAN+rVV10 the opening holds the atom 4.7 eV more tightly than the perfect sheet does, so getting away costs more than passing. ", "r²SCAN+rVV10": 0.0}, {"member": "Mo", "note": "In r²SCAN+rVV10 the opening holds the atom 5.6 eV more tightly than the perfect sheet does, so getting away costs more than passing. ", "r²SCAN+rVV10": 0.45, "HSE06+rVV10": 0.13, "rev-vdW-DF2": 0.63, "RPBE": 0.66}, {"member": "Ru", "note": "From above the atom relaxes as far as it does from below, so no barrier was found on the way in. What holds it back is the depth of its minimum. In r²SCAN+rVV10 the opening holds the atom 4.6 eV more tightly than the perfect sheet does, so getting away costs more than passing. ", "r²SCAN+rVV10": 0.0}, {"member": "Pd", "note": "A negative barrier means that those single points put the top's structure under the landing's, so that they show no barrier at that structure. In r²SCAN+rVV10 the opening holds the atom 3.0 eV more tightly than the perfect sheet does, so getting away costs more than passing. ", "r²SCAN+rVV10": 0.0, "HSE06+rVV10": 0.04, "rev-vdW-DF2": -0.01, "RPBE": -0.01}, {"member": "Ag", "note": "From above the atom relaxes as far as it does from below, so no barrier was found on the way in. What holds it back is the depth of its minimum. In r²SCAN+rVV10 the opening holds the atom 3.7 eV more tightly than the perfect sheet does, so getting away costs more than passing. ", "r²SCAN+rVV10": 0.0}, {"member": "Cd", "note": "From above the atom relaxes as far as it does from below, so no barrier was found on the way in. What holds it back is the depth of its minimum. In r²SCAN+rVV10 the opening holds the atom 3.5 eV more tightly than the perfect sheet does, so getting away costs more than passing. ", "r²SCAN+rVV10": 0.0}, {"member": "In", "note": "From above the atom relaxes as far as it does from below, so no barrier was found on the way in. What holds it back is the depth of its minimum. In r²SCAN+rVV10 the opening holds the atom 4.9 eV more tightly than the perfect sheet does, so getting away costs more than passing. ", "r²SCAN+rVV10": 0.0}, {"member": "Sn", "note": "From above the atom relaxes as far as it does from below, so no barrier was found on the way in. What holds it back is the depth of its minimum. In r²SCAN+rVV10 the opening holds the atom 6.0 eV more tightly than the perfect sheet does, so getting away costs more than passing. ", "r²SCAN+rVV10": 0.0}, {"member": "Sb", "note": "From above the atom relaxes as far as it does from below, so no barrier was found on the way in. What holds it back is the depth of its minimum. In r²SCAN+rVV10 the opening holds the atom 6.1 eV more tightly than the perfect sheet does, so getting away costs more than passing. ", "r²SCAN+rVV10": 0.0}, {"member": "Cs", "note": "In r²SCAN+rVV10 the opening holds the atom 2.3 eV more tightly than the perfect sheet does, so getting away costs more than passing. ", "r²SCAN+rVV10": 1.32, "HSE06+rVV10": 1.12, "rev-vdW-DF2": 1.11, "RPBE": 1.48}, {"member": "Ta", "note": "In r²SCAN+rVV10 the opening holds the atom 7.7 eV more tightly than the perfect sheet does, so getting away costs more than passing. The finer k-mesh moved r²SCAN+rVV10's barrier from 0.86 to 0.74 eV, so it probably depends on the cell's size too. On that mesh the guest leaves a band partly filled, which at this coverage costs an energy that a lone atom wouldn't pay. ", "r²SCAN+rVV10": 0.74, "HSE06+rVV10": 0.46, "rev-vdW-DF2": 0.51, "RPBE": 0.66}, {"member": "W", "note": "In r²SCAN+rVV10 the opening holds the atom 7.4 eV more tightly than the perfect sheet does, so getting away costs more than passing. ", "r²SCAN+rVV10": 0.9, "HSE06+rVV10": 0.69, "rev-vdW-DF2": 0.85, "RPBE": 0.95}, {"member": "Re", "note": "From above the atom relaxes as far as it does from below, so no barrier was found on the way in. What holds it back is the depth of its minimum. ", "r²SCAN+rVV10": 0.0}, {"member": "Ir", "note": "From above the atom relaxes as far as it does from below, so no barrier was found on the way in. What holds it back is the depth of its minimum. In r²SCAN+rVV10 the opening holds the atom 5.7 eV more tightly than the perfect sheet does, so getting away costs more than passing. ", "r²SCAN+rVV10": 0.0}, {"member": "Pt", "note": "From above the atom relaxes as far as it does from below, so no barrier was found on the way in. What holds it back is the depth of its minimum. In r²SCAN+rVV10 the opening holds the atom 5.0 eV more tightly than the perfect sheet does, so getting away costs more than passing. ", "r²SCAN+rVV10": 0.0}, {"member": "Au", "note": "From above the atom relaxes as far as it does from below, so no barrier was found on the way in. What holds it back is the depth of its minimum. In r²SCAN+rVV10 the opening holds the atom 4.6 eV more tightly than the perfect sheet does, so getting away costs more than passing. ", "r²SCAN+rVV10": 0.0}, {"member": "Pb", "note": "From above the atom relaxes as far as it does from below, so no barrier was found on the way in. What holds it back is the depth of its minimum. In r²SCAN+rVV10 the opening holds the atom 5.4 eV more tightly than the perfect sheet does, so getting away costs more than passing. ", "r²SCAN+rVV10": 0.0}, {"member": "Bi", "note": "From above the atom relaxes as far as it does from below, so no barrier was found on the way in. What holds it back is the depth of its minimum. In r²SCAN+rVV10 the opening holds the atom 5.6 eV more tightly than the perfect sheet does, so getting away costs more than passing. ", "r²SCAN+rVV10": 0.0}]}, {"quantity": "the atom's binding energy in the deepest minimum that was found at the opening with the sheet's atoms in their places, from the free atom (positive where it binds), in eV", "methods_and_checks": ["Plane-wave PAW DFT in our DFT code, on a neutral, free-standing sheet. r²SCAN+rVV10 (in TaS₂ and NbS₂, rev-vdW-DF2) relaxed the minima and paths, which the learned potential PET-MAD-S 1.6 proposed, and the other functionals are single points at its structures. The barriers are unchecked, as we found no measured one for a metal's passage through a known opening. Against related measurements, mostly on supported sheets or bulk crystals, r²SCAN+rVV10 missed two of our marks. Taking a top under the free atom's energy plus 0.3 eV as passable, it gave 4 of 5 reported outcomes (3 of them inferred with DFT's help), but not the only one that was blocked, Au at bilayer silica. For K on graphene it gave a binding 46% (0.46 eV) stronger, and a height just over 7% lower, than those on graphite, against marks of 25% and 7%. It met our marks on 6 bond lengths in graphene's holes (1.2% off on average; 4 are EXAFS fits of N-doped carbon powders) and on adatoms' sites and magnetism (5 of 6 right, but not Co's site). The search can miss a lower path or minimum. A second one, with other random starts and twice the effort, moved 5 of 58 random cases' barriers by over 0.1 eV: one down by 0.4 eV (53%), and four up by 8 to 14%. Another learned potential led DFT to a barrier over 0.1 eV lower in 2 of 27 (by 4 to 5%), and to such a deeper minimum in 1 of 28 (by 7% of its binding). Cells about twice as large moved 10 barriers by 0.05 eV on average (1.5% of their mean, but 45% of the smallest), and their binding energies by up to 7%, though the cases that depend most on the k-mesh weren't among them. In 4 cases VASP, on the same structures, differed by up to 0.02 eV in the barrier (at most 8%) and up to 0.13 eV in the binding energy (29% of that one)."], "members": [{"member": "Li", "r²SCAN+rVV10": 3.35, "HSE06+rVV10": 3.34, "rev-vdW-DF2": 3.26, "RPBE": 3.07}, {"member": "Na", "r²SCAN+rVV10": 3.17, "HSE06+rVV10": 3.12, "rev-vdW-DF2": 2.95, "RPBE": 2.74}, {"member": "Mg", "r²SCAN+rVV10": 4.09, "HSE06+rVV10": 4.05, "rev-vdW-DF2": 3.66, "RPBE": 3.47}, {"member": "Al", "r²SCAN+rVV10": 6.33, "HSE06+rVV10": 6.36, "rev-vdW-DF2": 5.98, "RPBE": 5.72}, {"member": "K", "r²SCAN+rVV10": 3.52, "HSE06+rVV10": 3.47, "rev-vdW-DF2": 3.25, "RPBE": 2.86}, {"member": "Ca", "r²SCAN+rVV10": 5.6, "HSE06+rVV10": 5.39, "rev-vdW-DF2": 5.08, "RPBE": 4.65}, {"member": "Sc", "r²SCAN+rVV10": 7.1, "HSE06+rVV10": 6.87, "rev-vdW-DF2": 6.96, "RPBE": 6.5}, {"member": "Cr", "r²SCAN+rVV10": 4.93, "HSE06+rVV10": 4.66, "rev-vdW-DF2": 4.84, "RPBE": 4.48}, {"member": "Mn", "r²SCAN+rVV10": 5.2, "HSE06+rVV10": 5.01, "rev-vdW-DF2": 4.93, "RPBE": 4.61}, {"member": "Fe", "r²SCAN+rVV10": 5.38, "HSE06+rVV10": 4.94, "rev-vdW-DF2": 5.34, "RPBE": 4.86}, {"member": "Co", "r²SCAN+rVV10": 5.18, "HSE06+rVV10": 4.58, "rev-vdW-DF2": 4.99, "RPBE": 4.5}, {"member": "Ni", "r²SCAN+rVV10": 5.08, "HSE06+rVV10": 4.55, "rev-vdW-DF2": 5.04, "RPBE": 4.46}, {"member": "Cu", "r²SCAN+rVV10": 4.66, "HSE06+rVV10": 4.24, "rev-vdW-DF2": 4.14, "RPBE": 3.76}, {"member": "Zn", "r²SCAN+rVV10": 3.52, "HSE06+rVV10": 3.51, "rev-vdW-DF2": 2.89, "RPBE": 2.63}, {"member": "Ga", "r²SCAN+rVV10": 5.58, "HSE06+rVV10": 5.63, "rev-vdW-DF2": 5.25, "RPBE": 4.85}, {"member": "Mo", "r²SCAN+rVV10": 6.34, "HSE06+rVV10": 5.81, "rev-vdW-DF2": 7.23, "RPBE": 6.43}, {"member": "Ru", "r²SCAN+rVV10": 6.75, "HSE06+rVV10": 6.4, "rev-vdW-DF2": 7.02, "RPBE": 6.06}, {"member": "Pd", "r²SCAN+rVV10": 5.26, "HSE06+rVV10": 4.52, "rev-vdW-DF2": 4.96, "RPBE": 4.18}, {"member": "Ag", "r²SCAN+rVV10": 4.44, "HSE06+rVV10": 4.33, "rev-vdW-DF2": 3.94, "RPBE": 3.33}, {"member": "Cd", "r²SCAN+rVV10": 3.72, "HSE06+rVV10": 3.82, "rev-vdW-DF2": 3.08, "RPBE": 2.57}, {"member": "In", "r²SCAN+rVV10": 5.86, "HSE06+rVV10": 6.15, "rev-vdW-DF2": 5.43, "RPBE": 4.82}, {"member": "Sn", "r²SCAN+rVV10": 7.03, "HSE06+rVV10": 7.32, "rev-vdW-DF2": 6.78, "RPBE": 6.08}, {"member": "Sb", "r²SCAN+rVV10": 6.38, "HSE06+rVV10": 6.67, "rev-vdW-DF2": 6.44, "RPBE": 5.63}, {"member": "Cs", "r²SCAN+rVV10": 3.73, "HSE06+rVV10": 3.73, "rev-vdW-DF2": 3.43, "RPBE": 2.89}, {"member": "Ta", "note": "The finer k-mesh moved r²SCAN+rVV10's barrier from 0.86 to 0.74 eV, so it probably depends on the cell's size too. On that mesh the guest leaves a band partly filled, which at this coverage costs an energy that a lone atom wouldn't pay. ", "r²SCAN+rVV10": 9.66, "HSE06+rVV10": 9.27, "rev-vdW-DF2": 9.54, "RPBE": 9.06}, {"member": "W", "r²SCAN+rVV10": 8.62, "HSE06+rVV10": 8.26, "rev-vdW-DF2": 9.1, "RPBE": 8.37}, {"member": "Re", "r²SCAN+rVV10": 7.73, "HSE06+rVV10": 7.3, "rev-vdW-DF2": 7.92, "RPBE": 7.17}, {"member": "Ir", "r²SCAN+rVV10": 8.28, "HSE06+rVV10": 8.07, "rev-vdW-DF2": 8.38, "RPBE": 7.34}, {"member": "Pt", "r²SCAN+rVV10": 7.66, "HSE06+rVV10": 7.22, "rev-vdW-DF2": 7.49, "RPBE": 6.55}, {"member": "Au", "r²SCAN+rVV10": 5.53, "HSE06+rVV10": 5.24, "rev-vdW-DF2": 5.04, "RPBE": 4.31}, {"member": "Pb", "r²SCAN+rVV10": 6.35, "HSE06+rVV10": 6.7, "rev-vdW-DF2": 6.22, "RPBE": 5.39}, {"member": "Bi", "r²SCAN+rVV10": 5.85, "HSE06+rVV10": 6.25, "rev-vdW-DF2": 6.07, "RPBE": 5.13}]}]}